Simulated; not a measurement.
{"formula": "LiCa2PuO6", "space_group": "P2_1/c", "property": "band gap", "method": {"name": "HSE06, without phonons or spin–orbit coupling", "program": "dft", "known_error": "We have no test on such magnets, and in our tests on four magnetic dioxides of actinides HSE06 missed the measured gap by 0.3 eV on average."}, "notes": ["The least direct gap is taken within one spin.", "Spin–orbit coupling, which is left out, splits a partly filled f shell, and may change this gap markedly.", "Coordinates of k are in the reciprocal axes of the conventional cell.", "The remaining notes are on the crystal's structure and ground state.", "A partly filled 5f shell has several states in r²SCAN, and a calculation can end in one that is up to 0.1 eV per atom above the lowest, with another gap and another ranking of the magnetic orders.", "r²SCAN puts the filled 5f levels of plutonium too high and the empty ones too low, so the real gap may be much wider than r²SCAN's, as it was by 1.5 to 2 eV in our tests of three dioxides.", "r²SCAN can choose the wrong magnetic order, or give one to a crystal that really has none."], "caution": "The crystal's structure or ground state is in some doubt; see the notes after the results.", "values": {"band_gap_eV": 3.16, "gap_type": "between opposite spins", "valence_top_at": "zone-boundary point k = (0.5, 0, 0)", "conduction_bottom_at": "Γ", "least_direct_gap_eV": 3.33, "least_direct_gap_at": "zone-boundary point k = (0.5, 0, 0)", "band_gap_with_spin_orbit_eV": null}, "structure": {"cell": {"a": 5.534, "b": 5.73, "c": 9.533, "beta": 123.83}, "sites": [["Li", "2a", 0, 0, 0], ["Ca", "4e", 0.2219, 0.0599, 0.743], ["Pu", "2d", 0.5, 0, 0.5], ["O", "4e", 0.1594, 0.1912, 0.4502], ["O", "4e", 0.2474, 0.7163, 0.4339], ["O", "4e", 0.3765, 0.046, 0.2626]], "relaxed_in": "r²SCAN", "starting_structure": "a calculated one from the Alexandria database"}, "ground_state": {"method": "r²SCAN", "program": "dft", "energy_above_hull_meV_per_atom": 0, "band_gap_eV": 1.94, "band_gap_with_spin_orbit_eV": 1.54, "magnetic_order": "ferromagnetic", "kind_of_order_is_decided_in_this_method": false}, "notes_on_the_results": {"notes": ["The valence top is in the minority spin, and the conduction bottom in the other.", "HSE06 with spin–orbit coupling isn't set up here for magnets. The change that the coupling makes in r²SCAN would leave a gap of 2.75 eV, but what it does to this partly filled shell there needn't hold in HSE06.", "The remaining notes are on the crystal's structure and ground state.", "The ground state's moments on plutonium are the spins alone, without the orbital moments that spin–orbit coupling brings. The real moments on plutonium, and their order, may be quite different, or they may vanish.", "The magnetic order is undecided, since the lowest states are too close to rank with confidence.", "The gap depends on the order: in r²SCAN and on the same k-points, another state, with opposed spins and no net moment, has a gap that is 0.10 eV wider."]}, "run_times": {"this_property": ["HSE06 single point with band energies, 2 runs (20 atoms, 36 k-points, bands at 9 k-points, spin-polarised): 4.1 to 4.8 min each on 16 vCPUs (AMD EPYC).", "PBEsol+U single point, 2 runs (20 atoms, 12 k-points, spin-polarised): 22 s each on 4 vCPUs (Intel Xeon).", "PBEsol+U search for the lowest filling of the orbitals (20 atoms, 12 k-points, spin-polarised, light settings): 2.3 min on 4 vCPUs (Intel Xeon).", "Together these used 2.6 vCPU-hours."]}}